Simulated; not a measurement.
{"formula": "SrAg(SeO3)2", "space_group": "C2/c", "property": "relaxed structure and formation energy", "method": {"name": "r²SCAN", "program": "dft", "known_error": "On oxides and halides in our tests, it missed measured formation enthalpies by 0.07 eV per atom and volumes by 1% on average. Its competing phases and elements may have used one too. Put on one zero, their energies agreed within 0.13 meV per atom in nine of ten, but about one magnetic run in fifty ended in another state."}, "notes": ["A learned potential took the relaxation's first steps, and DFT finished it. No distortion of lower symmetry was looked for, except any that an order of spins or orbitals brings, so the crystal may be unstable against one.", "The hull is built from a list of measured and predicted phases of these elements, in the same method. Most of those were relaxed by a learned potential and then loosely by DFT, which in a few left the potential's cell as it was.", "In our tests the cohesive energies of 22 transition metals missed by 0.4 eV per atom on average, and a compound carries its elements' errors in proportion.", "A label such as O1 counts that element's sites, in the structure's order.", "Our list of phases has no other structure of this formula, so none was compared.", "Its gap is called direct or indirect in the zone of the magnetic cell, which is twice as large as the crystal's primitive cell and folds its bands.", "r²SCAN can choose the wrong magnetic order, or give one to a crystal that really has none."], "caution": "Some of these results are doubtful; see the notes after them.", "structure": {"cell": {"a": 7.961, "b": 5.351, "c": 15.417, "beta": 90.88}, "sites": [["Ag", "4a", 0, 0, 0], ["Sr", "4e", 0, 0.0598, 0.25], ["Se", "8f", 0.1372, 0.4977, 0.1019], ["O", "8f", 0.0367, 0.2206, 0.614], ["O", "8f", 0.0336, 0.299, 0.4087], ["O", "8f", 0.1964, 0.4362, 0.204]], "relaxed_in": "r²SCAN", "before_relaxation": {"source": "a calculated one from the Open Quantum Materials Database", "space_group": "C2/c", "cell": {"a": 7.92, "b": 5.354, "c": 15.223, "beta": 90.77}, "sites": [["Ag", "4a", 0, 0, 0], ["Sr", "4e", 0, 0.0651, 0.25], ["Se", "8f", 0.1384, 0.4985, 0.1017], ["O", "8f", 0.0354, 0.2181, 0.6161], ["O", "8f", 0.0392, 0.3026, 0.4086], ["O", "8f", 0.2001, 0.4325, 0.206]]}}, "values": {"formation_energy_eV_per_atom": -1.3, "energy_above_hull_meV_per_atom": 58, "cohesive_energy_eV_per_atom": 3.98, "band_gap_eV": 0.91, "gap_is_direct": false, "least_direct_gap_eV": 0.96, "density_g_per_cm3": 4.55, "volume_Å3_per_atom": 16.42, "magnetic_order": "antiferromagnetic", "kind_of_order_is_decided_in_this_method": true, "net_moment_μB_per_formula_unit": 0.0, "dimensions_of_bonding": 3, "is_polar": false, "nearest_neighbours_Å": {"Se–O": 1.67, "Ag–O": 2.13, "Sr–O": 2.59}, "neighbours": {"Ag": "4 O (2 at 2.13 and 2 at 2.15 Å) [AgO₄ square, angles 84 to 96°]", "Sr": "8 O at 2.59 to 2.77 Å", "Se": "3 O (1 at 1.67, 1 at 1.72 and 1 at 1.73 Å) [SeO₃ trigonal pyramid]", "O1": "1 Se at 1.72 Å, 1 Ag at 2.13 Å (Se–O–Ag 117°) and 1 Sr at 2.60 Å", "O2": "1 Se at 1.73 Å, 1 Ag at 2.15 Å (Se–O–Ag 114°) and 1 Sr at 2.77 Å", "O3": "1 Se at 1.67 Å and 2 Sr at 2.59 and 2.65 Å"}, "shortest_distances_of_other_pairs_Å": {"Ag–Sr": 3.87}, "lowest_mixture_of_other_formulas": [{"formula": "SrSe2O5", "space_group": "P-1", "share_of_atoms": 0.4, "formation_energy_eV_per_atom": -1.583, "structure_is_from": "the Materials Project"}, {"formula": "Ag2SeO3", "space_group": "P2_1/c", "share_of_atoms": 0.3, "formation_energy_eV_per_atom": -0.561, "structure_is_from": "the Materials Project"}, {"formula": "SrSeO4", "space_group": "P2_1/c", "share_of_atoms": 0.3, "formation_energy_eV_per_atom": -1.856, "structure_is_from": "the Materials Project"}], "energy_above_that_mixture_meV_per_atom": 58}, "notes_on_the_results": {"notes": ["Through its 4 O, Ag shares edges with 2 Sr, and corners with 4 Se. Through its 8 O, Sr shares edges with 2 Ag and 2 Se, and corners with 4 Sr and 4 Se. Through its 3 O, Se shares an edge with 1 Sr, and corners with 2 Ag and 2 Sr.", "The formation energy is relative to fcc Ag, fcc Sr (ferromagnetic in r²SCAN, unlike the real metal; the moments lower that metal by about 8 meV per Sr atom), trigonal Se and O₂ molecules.", "Without a U, the gap in r²SCAN of a compound with moments on an open d shell can be several times too narrow."]}, "run_times": {"relaxation_and_ground_state": ["The learned potential PET-MAD, first guess at the structure, which DFT may not use (20 atoms): 16 s on 4 vCPUs (AMD EPYC).", "r²SCAN single point, 2 runs (20 atoms): 16 s (60 k-points, light settings) and 25 s (30 k-points, spin-polarised) on 4 vCPUs (AMD EPYC).", "r²SCAN single point, 16 runs (spin-polarised): from 9 s (20 atoms, 72 k-points, light settings) to 86 s (80 atoms, 32 k-points) on 16 vCPUs (AMD EPYC), summing to 6.7 min.", "r²SCAN relaxation, 3 runs (spin-polarised): from 19 s (20 atoms, 60 k-points, 5 steps) to 1.8 min (80 atoms, 15 k-points, 8 steps) on 16 vCPUs (AMD EPYC), summing to 3.0 min.", "r²SCAN single point with band energies, 2 runs (40 atoms, 64 k-points, spin-polarised): 1.9 min (bands at 68 k-points) and 2.6 min (bands at 127 k-points) on 16 vCPUs (AMD EPYC).", "Together these used 3.8 vCPU-hours."]}}